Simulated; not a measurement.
{"material": "amorphous Si₅₉Ba₂₈Mg₁₃ oxide", "nominal_atomic_percent": {"Ba": 10.81, "Mg": 5.02, "O": 61.39, "Si": 22.78}, "how_its_cells_were_made": "The learned potential PET-MAD-S 1.6 cooled 6 melts of about 101 atoms (starting temperature 3700 to 4000 K) at 81 to 89 K/ps, with its pressure corrected to DFT's, to 45% of their starting temperature, and then to 300 K in a few ps. VASP, in r²SCAN+rVV10 without spin, then relaxed each glass's atoms and volume at 0 K. Springs kept the hot anions from pairing. So fast a quench leaves more disorder than a real glass has, and the composition may really crystallise or unmix.", "cell": "Number 3 of 6. One cell's values scatter about the glass's.", "atoms_in_the_cell": {"Ba": 11, "Mg": 5, "O": 62, "Si": 23}, "structure": {"method": "A learned potential's quench, last relaxed in r²SCAN+rVV10 by our DFT code.", "cubic_cell_side_angstrom": 11.514, "positions_angstrom": {"Ba": [[5.05, 6.52, 4.57], [4.2, 2.53, 5.92], [0.93, 5.38, 3.8], [10.55, 9.17, 7.12], [10.08, 2.32, 5.45], [4.18, 0.25, 1.03], [1.69, 8.04, 10.3], [2.37, 3.83, 10.21], [1.24, 0.36, 8.73], [11.2, 10.04, 3.1], [9.98, 3.03, 0.89]], "Mg": [[9.64, 6.93, 3.74], [10.15, 5.78, 9.81], [7.62, 5.38, 6.15], [6.85, 2.66, 2.72], [7.68, 6.11, 1.03]], "O": [[7.6, 4.45, 2.02], [4.29, 7.95, 8.05], [3.26, 6.11, 11.1], [5.18, 11.29, 8.56], [6.7, 9.66, 4.5], [6.39, 6.83, 6.7], [6.56, 8.12, 2.48], [6.49, 7.34, 9.29], [2.52, 2.85, 2.09], [8.65, 10.56, 10.94], [10.26, 3.83, 9.84], [9.91, 4.95, 3.35], [8.22, 3.01, 8.26], [10.39, 6.71, 8.08], [10.55, 8.9, 0.49], [0.85, 1.87, 11.19], [2.67, 6.59, 6.46], [11.14, 6.41, 11.42], [2.79, 4.02, 7.42], [1.79, 8.9, 7.66], [10.86, 11.39, 0.48], [6.94, 0.68, 3.79], [6.34, 4.66, 9.26], [7.95, 3.27, 4.24], [3.75, 8.8, 5.71], [7.86, 10.38, 2.2], [6.34, 4.01, 6.67], [4.42, 6.96, 1.86], [6.5, 0.78, 10.56], [6.55, 9.27, 7.53], [5.67, 2.29, 8.46], [1.27, 0.6, 2.02], [8.3, 5.91, 10.62], [1.57, 5.9, 8.84], [0.52, 5.07, 6.53], [7.69, 5.96, 4.25], [7.85, 11.32, 8.57], [7.95, 1.49, 1.6], [9.01, 8.73, 3.9], [9.6, 0.46, 3.49], [0.08, 2.89, 3.02], [3.92, 1.47, 10.27], [0.13, 11.35, 5.69], [11.51, 7.41, 2.44], [10.63, 1.85, 8.02], [3.59, 4.5, 3.87], [5.95, 6.05, 11.49], [4.96, 2.41, 2.87], [1.87, 1.54, 4.38], [4.89, 9.4, 0.67], [9.07, 1.54, 10.19], [4.64, 11.2, 4.65], [9.43, 4.85, 6.43], [2.62, 0.5, 6.6], [4.14, 9.07, 3.19], [4.37, 4.41, 1.26], [1.9, 10.87, 11.31], [2.18, 10.46, 4.37], [10.95, 10.01, 9.62], [6.59, 0.11, 6.33], [10.7, 7.03, 5.46], [9.12, 7.08, 1.69]], "Si": [[1.65, 0.21, 5.38], [7.64, 9.14, 3.24], [10.24, 10.18, 11.04], [3.9, 3.58, 2.59], [6.7, 3.51, 8.13], [10.59, 7.34, 1.1], [5.26, 1.12, 9.51], [5.03, 8.48, 1.91], [6.81, 5.97, 10.06], [8.02, 0.3, 10.13], [4.43, 5.9, 0.61], [5.91, 7.81, 7.85], [3.68, 9.88, 4.51], [9.64, 2.61, 9.01], [1.37, 1.99, 2.89], [1.91, 5.36, 7.39], [10.59, 5.93, 6.67], [8.23, 0.38, 2.71], [6.52, 10.85, 7.77], [8.33, 4.65, 3.5], [3.01, 8.11, 7.04], [0.89, 0.44, 0.39], [6.26, 11.17, 4.82]]}}, "density": {"method": "The volume that VASP's r²SCAN+rVV10 gave after the learned potential's quench.", "known_error": "It was 4% from the measured density (root mean square) in 45 oxide glasses and dense films.", "g_per_cm3": 3.56}, "thermal_conductivity": {"method": "Calculated by the harmonic theory of Allen and Feldman, in r²SCAN+rVV10 without spin, by our plane-wave PAW DFT code. That relaxed the cell's atoms again at its volume, to 0.003 eV/Å, and found its force constants by perturbation theory, at 500 eV and Γ. They were interpolated to 4×4×4 wavevectors, with the long-ranged forces of the Born charges. A mode's diffusivity sums its couplings to the others by the heat flux, and we gave that sum's delta function a Gaussian's standard deviation of 1.3 meV, which is four spacings of the lower half of the modes. The modes have Bose–Einstein statistics, and the structure is frozen at every temperature. Anharmonicity, the long free paths of sound waves, any electrons' heat and a film's interfaces are left out.", "known_error": "It usually reads low, and it failed its check on films. For about 55 bulk oxide glasses at room temperature, it gave a median 0.8 of the measured value, and 0.65 to 1.1 for eight in ten. About a quarter of those were measured as diffusivities, which we multiplied by our own heat capacities. For 19 oxide and nitride films the median was 0.8 too, but that range was 0.5 to 1.6, and it predicted the changes between one laboratory's films no better than assuming none. In–Zn and In–Ga–Zn oxides read 0.45 to 0.75, and no oxide of Hf or Zr could be checked. Other temperatures are nearly unchecked, and the cold values can be much lower still, as Si₃N₄'s was at 100 K.", "at_300_k_w_per_m_k": 0.61, "along_x_y_and_z_at_300_k_w_per_m_k": [0.532, 0.704, 0.594], "by_temperature_w_per_m_k": {"100 K": 0.347, "150 K": 0.45, "200 K": 0.521, "250 K": 0.572, "300 K": 0.61, "400 K": 0.662, "500 K": 0.695, "600 K": 0.716}}, "dielectric_response": {"method": "Perturbation theory in r²SCAN+rVV10 by our DFT code, on a shifted 2×2×2 mesh, with the ions' part from the harmonic modes at Γ. One soft mode can dominate that part in a cell.", "known_error": "These weren't themselves checked against measurements. In 356 oxide cells both constants were a median 2% above those of a method in VASP, whose static constant erred by about 25% against measured oxides. That one was 1.6 to 1.8 times too high for five of nine films with much La or Zr, and only 0.4 to 0.6 of the four highest measured constants, those of Nb₂O₅, SrTa₂O₆, LaLuO₃ and a bismuth borate.", "electronic_dielectric_constant": 2.62, "static_dielectric_constant": 8.45, "mean_born_charges_e": {"Ba": 2.61, "Mg": 1.95, "O": -1.76, "Si": 3.07}}, "run_times": ["r²SCAN+rVV10 relaxation, perturbation theory with a field and Allen–Feldman sums in our DFT code (101 atoms): 496 s on 16 vCPUs (AMD EPYC)."]}